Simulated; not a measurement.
{"formula": "CdZnSe2", "space_group": "I-42d", "property": "relaxed structure and formation energy", "method": {"name": "r²SCAN+rVV10", "program": "dft", "known_error": "On compounds with a large volume per atom in our tests, it missed measured formation enthalpies by 0.06 eV per atom and volumes by 1.7% on average. Its competing phases and elements may have used one too. Put on one zero, their energies agreed within 0.13 meV per atom in nine of ten, but about one magnetic run in fifty ended in another state."}, "notes": ["A learned potential took the relaxation's first steps, and DFT finished it. No distortion of lower symmetry was looked for, except any that an order of spins or orbitals brings, so the crystal may be unstable against one.", "The hull is built from a list of measured and predicted phases of these elements, in the same method. Most of those were relaxed by a learned potential and then loosely by DFT, which in a few left the potential's cell as it was.", "The formation energy is relative to hcp Cd, hcp Zn and trigonal Se.", "The gap in r²SCAN+rVV10 is typically 20 to 30% too narrow, by our tests."], "values": {"formation_energy_eV_per_atom": -0.773, "energy_above_hull_meV_per_atom": 4, "cohesive_energy_eV_per_atom": 2.88, "band_gap_eV": 1.36, "gap_is_direct": true, "least_direct_gap_eV": 1.36, "density_g_per_cm3": 5.53, "volume_Å3_per_atom": 25.21, "magnetic_order": "none", "dimensions_of_bonding": 3, "is_polar": false, "nearest_neighbours_Å": {"Zn–Se": 2.45, "Cd–Se": 2.64}, "neighbours": {"Cd": "4 Se at 2.64 Å [CdSe₄ tetrahedron]", "Zn": "4 Se at 2.45 Å [ZnSe₄ tetrahedron]", "Se": "2 Zn at 2.45 Å and 2 Cd at 2.64 Å"}, "lowest_mixture_of_other_formulas": [{"formula": "CdSe", "space_group": "P6_3mc", "share_of_atoms": 0.5, "formation_energy_eV_per_atom": -0.726, "structure_is_from": "the Materials Project"}, {"formula": "ZnSe", "space_group": "F-43m", "share_of_atoms": 0.5, "formation_energy_eV_per_atom": -0.828, "structure_is_from": "the Materials Project"}], "energy_above_that_mixture_meV_per_atom": 4}, "measured": ["Measured on ZnCdSe2 (alloy, F-43m): band gap 2.1 eV (experimental value quoted from Adachi's 2009 compilation)."], "structure": {"cell": {"a": 5.895, "c": 11.604}, "sites": [["Cd", "4a", 0, 0, 0], ["Zn", "4b", 0, 0, 0.5], ["Se", "8d", 0.278, 0.25, 0.125]], "relaxed_in": "r²SCAN+rVV10", "before_relaxation": {"source": "a calculated one from the Alexandria database", "space_group": "I-42d", "cell": {"a": 5.988, "c": 11.812}, "sites": [["Cd", "4a", 0, 0, 0], ["Zn", "4b", 0, 0, 0.5], ["Se", "8d", 0.2773, 0.25, 0.125]]}}, "notes_on_the_results": {"notes": ["Through its 4 Se, Cd shares corners with 4 Cd (Cd–Se–Cd 103°) and 8 Zn. Through its 4 Se, Zn shares corners with 8 Cd and 4 Zn (Zn–Se–Zn 115°).", "Another structure of this formula, one from the Materials Project in space group P-4m2, lies 10 meV per atom above the crystal.", "The relaxed crystal is itself among the listed phases, one built by analogy.", "No moments survive from a start with parallel spins.", "The band gap is direct, at Γ."]}, "run_times": {"relaxation_and_ground_state": ["The learned potential PET-MAD, first guess at the structure, which DFT may not use (8 atoms): 12 s on 4 vCPUs (Intel Xeon).", "r²SCAN+rVV10 single point, 2 runs (8 atoms): 11 s (200 k-points) and 14 s (75 k-points, spin-polarised) on 4 vCPUs (AMD EPYC).", "r²SCAN+rVV10 relaxation (8 atoms, 75 k-points, 5 steps): 8 s on 4 vCPUs (AMD EPYC).", "r²SCAN+rVV10 single point with band energies, 2 runs (8 atoms, 75 k-points): 6 s (bands at 3 k-points) and 17 s (bands at 49 k-points) on 4 vCPUs (AMD EPYC).", "Together these used 4.5 vCPU-minutes."]}}